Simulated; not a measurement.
{"formula": "Y(CN2)F", "space_group": "P2_1/m", "property": "point defect", "of": {"defect": "N vacancy", "site": ["N", "2e", 0.5595, 0.25, 0.7831]}, "method": {"name": "DD-RSH-CAM supercell at one k-point, with the atoms held where r²SCAN left them after a search in PBEsol, and corrected for its size", "program": "VASP 6.6.1, with our DFT code for the band gap and the permittivities, and pydefect 0.10.1 for the correction", "known_error": "Seven anion vacancies' levels were 0.2 eV from measured ones on average."}, "notes": ["Each charge's spin was chosen at a k-point that splits degenerate levels, and in PBEsol unless another came close there, so a higher one may be the true one.", "In our tests on seven alkali halides, DD-RSH-CAM's gap was within 0.45 eV of the measured one in five, and 0.8 and 1.3 eV too wide in the two fluorides. So this gap may be too wide, and levels may lie nearer one edge or both than is given.", "The remaining notes are on the crystal's structure and ground state.", "The gap in r²SCAN is typically 20 to 30% too narrow, by our tests."], "caution": "Some of these results are doubtful; see the notes after them.", "values": {"host_band_gap_eV": 5.74, "stable_charges": [1, 0, -1], "further_charges_may_be_stable": true, "transition_levels": [{"charges": "+1/0", "above_valence_band_eV": 4.76, "below_conduction_band_eV": 0.98}, {"charges": "0/-1", "above_valence_band_eV": 5.08, "below_conduction_band_eV": 0.66}]}, "structure": {"cell": {"a": 5.421, "b": 3.504, "c": 6.452, "beta": 97.38}, "sites": [["Y", "2e", 0.1443, 0.25, 0.2687], ["C", "2e", 0.3517, 0.25, 0.8318], ["N", "2e", 0.1381, 0.25, 0.8803], ["N", "2e", 0.5595, 0.25, 0.7831], ["F", "2e", 0.8346, 0.25, 0.4867]], "relaxed_in": "r²SCAN", "starting_structure": "a calculated one from the Alexandria database"}, "ground_state": {"method": "r²SCAN", "program": "our DFT code", "energy_above_hull_meV_per_atom": 12, "magnetic_order": "none"}, "notes_on_the_results": {"notes": ["Charges from +3 to −1 were calculated, in a supercell of 80 atoms whose images lie 10.5 Å apart. There, at one mean-value k-point, away from Γ, VASP relaxed ten defect structures with PBEsol, and then, with r²SCAN, the best at each charge that the defect held. A relaxation stops, often at its first step in the second functional, once it is predicted to gain under 4 meV more in the first or 8 meV in the second, and that gain is counted. One that runs out of steps may have up to 50 meV left. The size correction (after Kumagai and Oba) uses a static permittivity of 8.2 to 13.9 by axis. Of two sites it is on the one that is lowest at a charge of +3, by 0.04 eV in PBEsol. Its other charges were started only there, and on another site its levels may differ.", "VASP then ran DD-RSH-CAM on three of the defect's structures and on the perfect cell, with the atoms held. Those are the states that were stable in r²SCAN or might become so, and the hybrid hasn't tested any other charge. The valence-band top is the perfect cell's highest level, moved by r²SCAN's step from its k-point to the true top, and the gap of 5.7 eV is DD-RSH-CAM's by our DFT code. DD-RSH-CAM's share of exact exchange falls from 100% at short range to 26% at long range, which is the inverse of the crystal's electronic permittivity, and is half way between at 0.3 Å.", "As the Fermi level rises through the gap, the defect's charge goes from +1 to 0, then −1. (+1/0) lies 4.76 eV above the valence-band top and 0.98 eV below the conduction-band bottom. (0/−1) lies 5.08 eV above the valence-band top and 0.66 eV below the conduction-band bottom.", "Counting from the valence-band top, the study from r²SCAN's energies, in HSE06's gap of 4.6 eV, has (+1/0) at 3.75 eV; (0/−1) at 4.16 eV. That puts (+1/0) 0.81 eV and (0/−1) 0.40 eV below HSE06's conduction-band bottom.", "At a charge of +1, its nearest C (at first 1.21 Å away) moves about 0.25 Å inwards. At a charge of 0, with one unpaired electron and 76% of the atoms' spin on one C, two Y and one N, its nearest C (at first 1.21 Å away) moves about 0.35 Å inwards. At a charge of −1, with two unpaired electrons and 49% of the atoms' spin on one C and one Y, its nearest C (at first 1.21 Å away) moves about 0.35 Å inwards.", "At a charge of +1, DD-RSH-CAM leaves a force of 1.4 eV/Å, net of any in the perfect cell, on an atom, so that state might gain up to some tenths of an eV by relaxing.", "The study in r²SCAN has these doubts, which the hybrid hasn't tested. With the Fermi level at the valence-band top, F on N's site and a distant vacancy of F together cost 1.2 eV less, so there this vacancy may turn into such a pair."]}, "run_times": {"this_property": ["Our DFT code, r²SCAN DFPT permittivity and Born charges with their ground state (10 atoms, 80 k-points, further k-points of its own for the field's response): 7 s on 16 vCPUs (AMD EPYC).", "Our DFT code, RPA@r²SCAN dielectric matrix at one q-point with its ground state (10 atoms, 4 k-points, 1,091 empty bands, 150 eV screening cutoff): 18 s on 16 vCPUs (Intel Xeon).", "Our DFT code, DD-RSH-CAM single point (10 atoms, 48 k-points): 28 s on 16 vCPUs (Intel Xeon).", "Our DFT code, DD-RSH-CAM's screened stand-in single point with band energies (10 atoms, 48 k-points, bands at 1 k-point): 16 s on 16 vCPUs (AMD EPYC).", "Our DFT code, r²SCAN single point (10 atoms, 80 k-points): 6 s on 4 vCPUs (Intel Xeon).", "Our DFT code, HSE06 single point with band energies (10 atoms, 48 k-points, bands at 1 k-point): 19 s on 16 vCPUs (AMD EPYC).", "Our DFT code, r²SCAN single point with band energies (10 atoms, 160 k-points, bands at 4 k-points): 9 s on 4 vCPUs (Intel Xeon).", "Our DFT code, r²SCAN DFPT Γ-point phonons, permittivity and Born charges with their ground state (10 atoms, 80 k-points, further k-points of its own for the field's response): 14 s on 16 vCPUs (AMD EPYC).", "pydefect, finite-size charge corrections, 12 runs: 2 to 3 s each on 4 vCPUs, summing to 32 s.", "Its runs, timed or not, include those on the perfect crystal, and the semilocal search for the defect's structures."]}}